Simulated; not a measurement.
{"material": "amorphous SiO₂/largely crystalline HfO₂ with an oxide layer of 75% B and 25% La", "family": "dipole layers between amorphous silica and largely crystalline hafnia", "design": {"dopant": "B", "codopant": "La", "share": 25}, "added_cations_1e14_per_cm2": {"B": 5.44, "La": 1.81}, "method": "Learned potentials made this structure. NEP89 quenched the two films, and PET-MAD relaxed them, and then, with every mass set to 25 u, melted the middle of the stack at 5000 K, held it at 3200 K for 4.5 ps, cooled it to 1400 K in 9 ps and then to 100 K, and relaxed it. r²SCAN at 500 eV (PAW, Γ point, dipole correction) then relaxed it for up to 12 steps, towards 0.12 eV/Å. Atoms tagged 0 stayed where the potentials put them, and those tagged 2 moved as one body. The undoped stacks' and crystalline oxides' values were calculated beforehand in the DFT code, with the same PAW files. A threshold shift is the vacuum step of a blank, which is the same stack with a layer of HfO₂, less this stack's.", "check_against_measurements": "This method missed its check: for six elements, differences between mean shifts were 0.32 V off, where 0.25 was allowed and predicting no change gives 0.44. That supports a large change's direction, and not its size. The other quantities are unchecked.", "limits": "There is no silicon channel, gate metal or fixed charge, and the layer was put at the interface by hand. The potentials have no explicit long-range electrostatics. PET-MAD's energies favour large dipoles more than r²SCAN's do, so it probably exaggerates differences between layers. The slab's free faces can set its gap. The melt's height is fixed by an assumed volume for each oxide, which the added thickness mostly repeats.", "note": "This is one small glass. Its step scatters from glass to glass by 0.6 to 1.2 V, depending on the layer, so only the mean of many is a prediction. A state's shares are as the DFT code divides it among the atoms, and another division would give other shares.", "zero_of_the_shifts": "The blank only adds HfO₂ to HfO₂, which should shift nothing, yet its vacuum step lies 0.26 ± 0.05 V from that of the stack with no layer, for an unknown cause. So the zero of these shifts is unsure by about that much, and those from the blank were mostly more negative than the measured ones.", "threshold_shift_of_all_cells_V": {"mean": -0.348, "standard_error": 0.078, "cells": 126, "mean_from_the_stack_with_no_layer": -0.085}, "r2SCAN": {"vacuum_step_hafnia_less_silica_eV": -2.052, "slab_gap_eV": 3.61, "highest_filled_state_shares": {"O": 0.93, "Si": 0.02, "Hf": 0.01, "La": 0.03, "B": 0.0}, "lowest_empty_state_shares": {"O": 0.39, "Si": 0.0, "Hf": 0.61, "La": 0.0, "B": 0.0}, "threshold_shift_V": 0.146, "largest_force_left_eV_per_angstrom": 0.027, "dopants": {"B": {"effective_coordination_number": 3.12, "oxygen_bond_angstrom": 1.393, "share_of_its_oxygens_on_Si": 0.42, "share_of_its_oxygens_on_Hf": 0.53}, "La": {"effective_coordination_number": 4.73, "oxygen_bond_angstrom": 2.398, "share_of_its_oxygens_on_Si": 0.08, "share_of_its_oxygens_on_Hf": 0.83}}, "Si_O_Si_bridges": 43, "oxygens_on_one_Si": 10, "O_O_bonds": 0}, "structure_from_the_learned_potentials": {"cell_angstrom": [10.5, 10.5, 29.0], "elements": "O O O O O Si O Si O O O O Si O Si O Si O Si O O O O Si O Si Si Si O Si O O O Si O Si Si O Si Si O O Si O O Si O Si O O O O O O O Si Si O O O O Si O O O O O O Si O O Si O Hf O O O O Hf Hf O O Hf O O Hf O O Hf O Hf O O O O O Hf O Hf O O O O O O O Hf O O O Hf Hf Hf O O Hf O Hf Hf O O O Hf Hf Hf O O O O O O Hf Hf Hf O O Hf O O O O O O Hf O O La B B La O O B O O B O O O O O B B O", "tags": "00010111010101100110000000010110111000000010110111001100010111111011110112222121121122112121222212112222122121122112121222111122211211121111121211111111111111111111", "positions_angstrom": [[1.98, 3.914, 7.974], [7.871, 2.614, 8.092], [5.545, 5.747, 6.596], [3.175, 9.386, 10.472], [4.013, 0.08, 6.016], [2.662, 1.791, 11.469], [4.147, 5.276, 10.573], [0.619, 4.95, 11.738], [9.98, 6.447, 5.214], [9.556, 1.252, 12.762], [4.756, 4.007, 8.364], [6.858, 1.049, 12.191], [0.583, 4.335, 8.704], [7.311, 9.589, 9.628], [4.177, 8.623, 11.557], [0.914, 9.46, 8.954], [7.845, 2.907, 6.477], [10.412, 3.701, 12.526], [2.196, 10.283, 9.545], [8.814, 4.104, 5.956], [8.344, 1.584, 5.642], [6.611, 7.559, 8.273], [1.002, 4.284, 5.56], [5.262, 9.753, 6.632], [1.362, 9.98, 6.44], [8.335, 0.04, 6.164], [10.143, 5.045, 6.055], [0.227, 2.27, 13.243], [5.351, 8.254, 6.008], [7.406, 5.986, 13.592], [1.794, 2.036, 12.825], [2.798, 0.661, 8.268], [10.012, 6.114, 11.679], [8.422, 0.866, 11.67], [4.128, 1.173, 11.859], [9.176, 7.733, 5.853], [5.084, 4.227, 6.794], [10.095, 8.07, 7.149], [2.203, 3.553, 6.386], [0.196, 9.522, 7.505], [6.27, 3.27, 6.226], [4.989, 9.603, 8.219], [5.536, 1.974, 11.974], [9.394, 0.018, 7.419], [8.503, 1.979, 10.507], [4.396, 3.809, 9.939], [2.123, 1.965, 6.081], [3.523, 5.718, 12.011], [8.781, 9.792, 11.374], [5.632, 2.996, 10.692], [6.756, 10.362, 6.503], [8.835, 9.25, 5.235], [3.366, 7.298, 12.012], [5.36, 8.178, 10.525], [10.26, 2.956, 8.876], [2.582, 0.539, 6.668], [6.294, 7.138, 6.726], [4.764, 9.228, 12.918], [7.734, 7.048, 6.045], [4.543, 5.137, 13.131], [8.534, 4.694, 9.887], [8.582, 6.034, 10.912], [7.431, 5.702, 11.982], [2.051, 5.174, 12.431], [1.661, 0.866, 10.615], [10.331, 5.324, 7.657], [3.065, 3.004, 10.458], [0.974, 4.849, 10.156], [8.722, 3.1, 9.385], [5.376, 2.877, 13.348], [3.7, 4.014, 5.978], [6.002, 8.742, 9.176], [5.384, 10.346, 20.365], [1.806, 7.42, 22.258], [5.304, 0.737, 23.786], [0.056, 1.051, 21.959], [5.303, 3.544, 23.724], [1.821, 2.445, 20.084], [8.807, 2.17, 22.253], [5.795, 9.01, 14.721], [7.674, 9.613, 15.185], [1.804, 0.738, 23.781], [3.506, 3.687, 19.714], [7.177, 3.108, 18.018], [5.308, 8.797, 23.732], [5.307, 7.421, 22.262], [10.104, 7.884, 14.866], [0.138, 8.023, 18.047], [3.557, 10.086, 23.357], [7.848, 8.525, 17.904], [0.058, 10.088, 23.355], [9.064, 10.4, 19.409], [3.556, 1.052, 21.966], [8.806, 5.985, 23.783], [5.301, 5.984, 23.786], [7.06, 8.829, 21.781], [1.764, 6.572, 18.479], [0.056, 6.304, 21.964], [8.537, 1.652, 18.365], [5.353, 7.87, 16.327], [1.804, 5.984, 23.779], [3.556, 6.304, 21.963], [1.802, 3.544, 23.718], [7.055, 6.305, 21.97], [1.749, 10.172, 19.432], [3.549, 3.574, 21.768], [0.053, 4.833, 23.348], [5.029, 4.974, 19.62], [0.056, 8.824, 21.778], [10.428, 2.51, 18.155], [0.069, 3.89, 19.618], [3.552, 4.834, 23.35], [5.305, 2.17, 22.257], [1.948, 5.005, 19.762], [3.341, 7.962, 18.259], [7.057, 10.087, 23.362], [8.805, 5.051, 19.832], [1.805, 2.169, 22.25], [6.943, 4.199, 19.617], [1.809, 8.795, 23.727], [8.805, 3.546, 23.722], [0.051, 3.575, 21.765], [7.157, 9.317, 19.642], [9.1, 8.95, 16.253], [0.082, 9.104, 19.742], [8.754, 2.555, 20.144], [7.054, 3.578, 21.771], [7.056, 1.055, 21.972], [8.808, 8.796, 23.735], [6.939, 5.885, 18.294], [5.182, 0.331, 15.374], [7.054, 4.835, 23.354], [5.128, 6.827, 17.912], [3.657, 9.344, 19.687], [8.817, 7.807, 20.146], [8.811, 0.738, 23.783], [8.836, 6.589, 18.399], [1.664, 7.649, 20.187], [5.242, 2.283, 19.994], [5.487, 7.954, 19.665], [10.32, 0.2, 16.384], [3.565, 8.828, 21.776], [4.703, 4.018, 16.089], [8.807, 7.424, 22.263], [6.646, 0.632, 18.634], [8.81, 6.762, 16.358], [6.168, 2.168, 15.768], [9.361, 6.77, 15.087], [3.763, 4.283, 16.96], [1.902, 1.259, 17.76], [0.128, 2.078, 14.878], [8.395, 7.575, 10.374], [5.343, 0.914, 19.36], [3.414, 5.597, 17.385], [0.091, 5.43, 18.14], [5.474, 4.26, 13.543], [6.63, 4.636, 14.163], [8.926, 5.861, 14.176], [8.591, 1.766, 16.193], [6.702, 7.355, 13.904], [3.153, 3.264, 17.721], [8.192, 8.942, 10.469], [9.815, 1.356, 15.76], [4.119, 0.567, 18.595]]}, "structure_after_r2SCAN": {"cell_angstrom": [10.5, 10.5, 29.0], "elements": "O O O O O Si O Si O O O O Si O Si O Si O Si O O O O Si O Si Si Si O Si O O O Si O Si Si O Si Si O O Si O O Si O Si O O O O O O O Si Si O O O O Si O O O O O O Si O O Si O Hf O O O O Hf Hf O O Hf O O Hf O O Hf O Hf O O O O O Hf O Hf O O O O O O O Hf O O O Hf Hf Hf O O Hf O Hf Hf O O O Hf Hf Hf O O O O O O Hf Hf Hf O O Hf O O O O O O Hf O O La B B La O O B O O B O O O O O B B O", "tags": "00010111010101100110000000010110111000000010110111001100010111111011110112222121121122112121222212112222122121122112121222111122211211121111121211111111111111111111", "positions_angstrom": [[1.98, 3.914, 7.974], [7.871, 2.614, 8.092], [5.545, 5.747, 6.596], [3.2, 9.476, 10.389], [4.013, 0.08, 6.016], [2.616, 1.898, 11.459], [4.032, 5.355, 10.52], [0.584, 5.106, 11.658], [9.98, 6.447, 5.214], [9.486, 1.417, 12.794], [4.756, 4.007, 8.364], [6.784, 1.212, 12.238], [0.583, 4.335, 8.704], [7.244, 9.683, 9.614], [4.132, 8.69, 11.467], [0.914, 9.46, 8.954], [7.845, 2.907, 6.477], [10.289, 3.878, 12.373], [2.16, 10.338, 9.535], [8.814, 4.104, 5.956], [8.344, 1.584, 5.642], [6.611, 7.559, 8.273], [1.002, 4.284, 5.56], [5.262, 9.753, 6.632], [1.362, 9.98, 6.44], [8.335, 0.04, 6.164], [10.143, 5.045, 6.055], [0.139, 2.503, 13.143], [5.351, 8.254, 6.008], [7.399, 6.322, 13.47], [1.697, 2.225, 12.766], [2.798, 0.661, 8.268], [10.022, 6.296, 11.545], [8.339, 1.012, 11.706], [4.074, 1.401, 11.994], [9.176, 7.733, 5.853], [5.084, 4.227, 6.794], [10.095, 8.07, 7.149], [2.203, 3.553, 6.386], [0.196, 9.522, 7.505], [6.27, 3.27, 6.226], [4.989, 9.603, 8.219], [5.492, 2.187, 12.042], [9.394, 0.018, 7.419], [8.442, 2.115, 10.541], [4.343, 3.884, 9.921], [2.123, 1.965, 6.081], [3.448, 5.842, 11.958], [8.689, 9.944, 11.388], [5.581, 3.144, 10.724], [6.756, 10.362, 6.503], [8.835, 9.25, 5.235], [3.258, 7.417, 11.933], [5.342, 8.169, 10.507], [10.26, 2.956, 8.876], [2.582, 0.539, 6.668], [6.294, 7.138, 6.726], [4.663, 9.409, 12.779], [7.734, 7.048, 6.045], [4.501, 5.361, 13.077], [8.538, 4.789, 9.828], [8.578, 6.179, 10.812], [7.423, 5.897, 11.891], [1.99, 5.284, 12.418], [1.648, 0.904, 10.636], [10.331, 5.324, 7.657], [3.018, 3.045, 10.383], [0.995, 4.927, 10.11], [8.71, 3.171, 9.37], [5.445, 3.169, 13.37], [3.7, 4.014, 5.978], [5.997, 8.749, 9.169], [5.274, 11.03, 20.055], [1.723, 8.168, 21.962], [5.22, 1.485, 23.49], [-0.028, 1.798, 21.663], [5.219, 4.292, 23.428], [1.722, 3.164, 19.816], [8.724, 2.918, 21.957], [5.75, 9.385, 14.492], [7.577, 10.184, 14.887], [1.72, 1.485, 23.485], [3.402, 4.357, 19.412], [7.132, 3.767, 17.771], [5.224, 9.545, 23.436], [5.224, 8.169, 21.966], [10.021, 8.408, 14.59], [0.046, 8.662, 17.774], [3.474, 10.834, 23.061], [7.778, 9.191, 17.631], [-0.026, 10.836, 23.059], [8.929, 11.089, 19.225], [3.472, 1.799, 21.67], [8.723, 6.733, 23.487], [5.218, 6.731, 23.489], [6.977, 9.577, 21.484], [1.69, 7.249, 18.184], [-0.028, 7.051, 21.668], [8.472, 2.306, 18.123], [5.338, 8.284, 16.096], [1.721, 6.732, 23.483], [3.472, 7.052, 21.667], [1.719, 4.292, 23.422], [6.972, 7.053, 21.674], [1.645, 10.864, 19.061], [3.466, 4.322, 21.472], [-0.03, 5.581, 23.052], [4.937, 5.638, 19.282], [-0.028, 9.572, 21.481], [10.348, 3.149, 17.873], [0.015, 4.564, 19.32], [3.468, 5.582, 23.054], [5.221, 2.918, 21.96], [1.891, 5.728, 19.499], [3.281, 8.606, 17.97], [6.974, 10.835, 23.066], [8.763, 5.738, 19.579], [1.721, 2.917, 21.954], [6.899, 4.878, 19.335], [1.726, 9.543, 23.431], [8.721, 4.294, 23.426], [-0.033, 4.323, 21.469], [7.053, 9.989, 19.344], [8.995, 9.507, 15.95], [-0.018, 9.8, 19.437], [8.684, 3.269, 19.865], [6.97, 4.326, 21.474], [6.973, 1.803, 21.676], [8.724, 9.544, 23.439], [6.892, 6.552, 18.078], [4.969, 0.636, 15.167], [6.971, 5.583, 23.058], [5.032, 7.376, 17.735], [3.546, 10.019, 19.377], [8.739, 8.504, 19.866], [8.727, 1.486, 23.487], [8.783, 7.243, 18.148], [1.599, 8.388, 19.883], [5.146, 2.96, 19.692], [5.383, 8.61, 19.442], [10.154, 0.743, 16.29], [3.481, 9.576, 21.48], [4.545, 4.452, 15.827], [8.724, 8.171, 21.967], [6.53, 1.3, 18.294], [8.715, 7.351, 16.118], [5.932, 2.423, 15.778], [9.304, 7.287, 14.856], [3.626, 4.869, 16.66], [1.788, 1.902, 17.357], [0.069, 2.535, 14.786], [8.407, 7.734, 10.312], [5.232, 1.594, 19.064], [3.328, 6.203, 17.071], [0.036, 6.074, 17.86], [5.478, 4.568, 13.542], [6.609, 5.036, 14.134], [8.936, 6.271, 14.032], [8.438, 2.305, 15.965], [6.743, 7.735, 13.712], [2.932, 3.92, 17.452], [8.149, 9.081, 10.459], [9.669, 1.878, 15.616], [4.025, 1.266, 18.26]]}, "run_times": ["melt and quench of 2 cells with the learned potential PET-MAD, 64 runs (164 atoms): 2,804 to 8,060 s each on 4 vCPUs (AMD EPYC, Intel Xeon).", "r²SCAN relaxation, 128 runs (164 atoms): 140 to 1,223 s each on 16 vCPUs (AMD EPYC, Intel Xeon).", "HSE06 single point, 4 runs (164 atoms): 433 to 554 s each on 16 vCPUs (AMD EPYC)."]}